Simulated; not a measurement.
{"formula": "MnPtZn4", "space_group": "Cmmm", "property": "relaxed structure and formation energy", "method": {"name": "r²SCAN", "program": "dft", "known_error": "On magnetic metals in our tests, it missed measured formation enthalpies by 0.08 eV per atom and volumes by 2% on average. Its competing phases and elements may have used any of our builds. Put on one zero, their energies agreed within 0.13 meV per atom in nine of ten, but about one magnetic run in fifty ended in another state."}, "notes": ["A learned potential took the relaxation's first steps, and DFT finished it. No distortion of lower symmetry was looked for, except any that an order of spins or orbitals brings, so the crystal may be unstable against one.", "The values with spin–orbit coupling rest on a further run, with no atom moved and the spins started along c. All the others leave it out.", "The hull is built from a list of measured and predicted phases of these elements, in the same method. Most of those were relaxed by a learned potential and then loosely by DFT, which in a few left the potential's cell as it was.", "In our tests the cohesive energies of 22 transition metals missed by 0.4 eV per atom on average, and a compound carries its elements' errors in proportion.", "The states at the Fermi level are averaged over about 0.1 eV.", "A label such as Zn1 counts that element's sites, in the structure's order.", "The formation energy is relative to antiferromagnetic δ-Mn (lower in r²SCAN than its usual form), fcc Pt and hcp Zn.", "Our list of phases has no other structure of this formula, so none was compared.", "r²SCAN can give a metal moments that are too large, or that the real one lacks, and can choose the wrong order."], "caution": "Some of these results are doubtful; see the notes after them.", "structure": {"cell": {"a": 3.888, "b": 11.484, "c": 3.817}, "sites": [["Mn", "2a", 0, 0, 0], ["Pt", "2c", 0.5, 0, 0.5], ["Zn", "4i", 0, 0.3315, 0], ["Zn", "4j", 0, 0.1633, 0.5]], "relaxed_in": "r²SCAN", "before_relaxation": {"source": "a calculated one from the Alexandria database", "space_group": "Cmmm", "cell": {"a": 3.92, "b": 11.395, "c": 3.924}, "sites": [["Mn", "2a", 0, 0, 0], ["Pt", "2c", 0.5, 0, 0.5], ["Zn", "4i", 0, 0.3325, 0], ["Zn", "4j", 0, 0.1632, 0.5]]}}, "values": {"formation_energy_eV_per_atom": -0.305, "energy_above_hull_meV_per_atom": 45, "cohesive_energy_eV_per_atom": 2.77, "band_gap_eV": 0.0, "states_at_fermi_level_per_eV_per_atom": 0.28, "unenhanced_sommerfeld_coefficient_mJ_per_K2_per_mol_of_atoms": 0.65, "density_g_per_cm3": 9.97, "volume_Å3_per_atom": 14.2, "magnetic_order": "antiferromagnetic", "kind_of_order_is_decided_in_this_method": true, "net_moment_μB_per_formula_unit": 0.0, "formation_energy_with_spin_orbit_eV_per_atom": -0.297, "band_gap_with_spin_orbit_eV": 0.0, "states_at_fermi_level_with_spin_orbit_per_eV_per_atom": 0.27, "dimensions_of_bonding": 3, "is_polar": false, "nearest_neighbours_Å": {"Mn–Zn": 2.68, "Pt–Zn": 2.7, "Zn–Zn": 2.7}, "neighbours": {"Mn": "8 Zn (4 at 2.68 and 4 at 2.74 Å) and 4 Pt at 2.72 Å [cuboctahedron]", "Pt": "8 Zn (4 at 2.70 and 4 at 2.72 Å) and 4 Mn at 2.72 Å [cuboctahedron]", "Zn1": "8 Zn (2 at 2.70 and 6 at 2.72 Å), 2 Pt at 2.72 Å and 2 Mn at 2.74 Å [cuboctahedron]", "Zn2": "2 Mn at 2.68 Å, 2 Pt at 2.70 Å and 8 Zn (6 at 2.72 and 2 at 2.78 Å) [cuboctahedron]"}, "shortest_distances_of_other_pairs_Å": {"Mn–Mn": 3.82, "Pt–Pt": 3.82}, "lowest_mixture_of_other_formulas": [{"formula": "MnPtZn2", "space_group": "Pmmn", "share_of_atoms": 0.462, "formation_energy_eV_per_atom": -0.493, "structure_is_from": "OQMD"}, {"formula": "Pt2Zn11", "space_group": "I-43m", "share_of_atoms": 0.333, "formation_energy_eV_per_atom": -0.306, "structure_is_by_analogy": true}, {"formula": "MnZn3", "space_group": "Pm-3m", "share_of_atoms": 0.205, "formation_energy_eV_per_atom": -0.101, "structure_is_from": "the Materials Project"}], "energy_above_that_mixture_meV_per_atom": 45}, "notes_on_the_results": {"notes": ["In its magnetic order, a distortion strains the crystal by up to 0.3%, which is averaged out in the structure that is given.", "Its electrons could fill whole bands, but these overlap the next by at least 1.96 eV."]}, "run_times": {"relaxation_and_ground_state": ["The learned potential PET-OMat, first guess at the structure, which DFT may not use (6 atoms): 11 s on 4 vCPUs (AMD EPYC).", "r²SCAN single point, 7 runs (6 atoms, spin-polarised): from 10 s (120 k-points) to 41 s (972 k-points) on 4 vCPUs (Intel Xeon), summing to 2.3 min.", "r²SCAN single point, 8 runs (12 atoms, spin-polarised): from 9 s (288 k-points, light settings) to 42 s (640 k-points) on 16 vCPUs (Intel Xeon), summing to 2.5 min.", "r²SCAN relaxation, 6 runs (spin-polarised): from 15 s (6 atoms, 480 k-points, 7 steps) to 68 s (12 atoms, 640 k-points, 4 steps) on 16 vCPUs (Intel Xeon), summing to 4.0 min.", "r²SCAN single point with band energies (12 atoms, 640 k-points, bands at 326 k-points, spin-polarised): 85 s on 16 vCPUs (Intel Xeon).", "r²SCAN single point with density of states (12 atoms, 120 k-points, 960-point k-mesh for the density of states, spin-polarised): 41 s on 16 vCPUs (Intel Xeon).", "r²SCAN+SOC single point with density of states (12 atoms, 120 k-points, 960-point k-mesh for the density of states): 1.9 min on 16 vCPUs (Intel Xeon).", "Together these used 3.0 vCPU-hours."]}}